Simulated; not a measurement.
{"formula": "NaCaAsO4", "space_group": "Pnma", "property": "Bader charges", "method": {"name": "r²SCAN, with Bader's analysis of the density", "program": "our DFT code", "known_error": "In our tests on over 100 crystals, our DFT code's and VASP's mean charges of an element differed by 0.01 e in the median, and by about 0.3 e at most, in perchlorates, where our DFT code's match a calculation with all the electrons."}, "notes": ["A Bader charge is not an oxidation state: in a salt it's usually smaller, and in an alloy it also counts how the atoms share the space.", "Our own script averages the atoms' charges, and gives any maximum of the density on a bond between two like atoms of a non-metal or metalloid to those atoms.", "The remaining notes are on the crystal's structure and ground state.", "The gap in r²SCAN is typically 20 to 30% too narrow, by our tests."], "caution": "The crystal's structure or ground state is in some doubt; see the notes after the results.", "structure": {"cell": {"a": 11.475, "b": 6.64, "c": 5.22}, "sites": [["Na", "4a", 0, 0, 0], ["Ca", "4c", 0.2198, 0.25, 0.4934], ["As", "4c", 0.4028, 0.25, 0.9307], ["O", "4c", 0.0399, 0.25, 0.6868], ["O", "4c", 0.397, 0.25, 0.2522], ["O", "8d", 0.1673, 0.5503, 0.2943]], "relaxed_in": "r²SCAN", "starting_structure": "a measured one from the Crystallography Open Database"}, "values": {"mean_charges_e": {"Na": 0.88, "Ca": 1.64, "As": 2.78, "O": -1.33}, "mean_basin_volumes_Å3": {"Na": 8.5, "Ca": 12.4, "As": 7.9, "O": 17.6}}, "ground_state": {"method": "r²SCAN", "program": "our DFT code", "energy_above_hull_meV_per_atom": 0, "magnetic_order": "none"}, "notes_on_the_results": {"notes": ["The remaining notes are on the crystal's structure and ground state.", "Learned potentials relaxed some other structures of this formula and put them higher, and DFT didn't calculate them, so one may still be lower."]}, "run_times": {"this_property": ["Our DFT code, r²SCAN single point with Bader charges (28 atoms, 108 k-points): 12 s on 16 vCPUs (AMD EPYC)."]}}